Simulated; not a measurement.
{"material": "amorphous Ti₅₈Nb₂₃Bi₁₄Si₅ oxide", "nominal_atomic_percent": {"Bi": 4.6, "Nb": 7.55, "O": 67.16, "Si": 1.64, "Ti": 19.05}, "how_its_cells_were_made": "The learned potential PET-MAD-S 1.6 cooled 6 melts of about 100 atoms (starting temperature 3100 to 3300 K) at 68 to 72 K/ps, with its pressure corrected to DFT's, to 45% of their starting temperature, and then to 300 K in a few ps. VASP, in r²SCAN+rVV10 without spin, then relaxed each glass's atoms and volume at 0 K. Springs kept the hot anions from pairing. So fast a quench leaves more disorder than a real glass has, and the composition may really crystallise or unmix.", "cell": "Number 4 of 6. One cell's values scatter about the glass's.", "atoms_in_the_cell": {"Bi": 4, "Nb": 8, "O": 68, "Si": 2, "Ti": 19}, "structure": {"method": "A learned potential's quench, last relaxed in r²SCAN+rVV10 by our DFT code.", "cubic_cell_side_angstrom": 10.862, "positions_angstrom": {"Bi": [[4.29, 2.3, 10.67], [3.35, 0.16, 2.57], [1.68, 5.5, 5.56], [1.28, 9.39, 5.26]], "Nb": [[4.69, 10.36, 5.7], [0.59, 1.14, 8.72], [6.5, 2.74, 2.25], [10.11, 9.57, 10.17], [3.75, 7.45, 3.71], [7.08, 8.22, 8.71], [10.56, 6.87, 3.06], [4.82, 3.74, 7.23]], "O": [[0.54, 4.69, 7.88], [10.22, 9.34, 1.23], [7.06, 1.51, 9.5], [4.68, 0.27, 9.64], [10.48, 10.44, 8.38], [7.0, 10.05, 8.35], [5.86, 8.9, 5.7], [4.96, 0.35, 4.18], [3.12, 5.11, 3.83], [7.06, 4.42, 3.02], [3.38, 5.18, 7.61], [5.46, 6.64, 4.01], [3.37, 9.15, 4.6], [6.18, 6.67, 1.39], [8.68, 4.9, 7.09], [6.62, 2.98, 7.42], [4.57, 2.74, 2.52], [10.39, 5.82, 4.66], [7.7, 6.64, 4.8], [5.88, 5.24, 6.54], [4.22, 6.52, 10.56], [6.99, 1.82, 3.82], [2.48, 1.57, 0.93], [3.64, 2.9, 8.58], [8.0, 2.24, 1.22], [8.09, 0.93, 6.12], [10.08, 3.26, 0.3], [1.73, 7.3, 4.16], [8.24, 3.78, 9.6], [0.57, 0.92, 5.13], [3.01, 4.34, 1.11], [8.79, 8.4, 9.61], [3.64, 9.11, 8.16], [2.84, 0.14, 6.15], [5.54, 4.5, 9.08], [1.46, 2.24, 7.42], [1.83, 5.64, 9.79], [3.46, 9.23, 0.02], [5.49, 7.38, 7.98], [1.37, 10.05, 3.21], [1.0, 3.41, 2.42], [9.78, 2.19, 8.71], [5.94, 3.96, 0.69], [7.2, 6.26, 9.59], [10.0, 5.81, 9.69], [6.12, 8.87, 10.53], [5.37, 0.77, 6.96], [10.28, 7.2, 7.14], [10.7, 0.78, 10.63], [1.83, 7.27, 7.58], [10.83, 1.17, 2.31], [3.28, 7.09, 1.9], [10.27, 8.57, 3.83], [5.8, 0.89, 1.04], [8.88, 6.56, 2.38], [8.36, 10.77, 10.73], [2.14, 0.13, 9.29], [3.96, 7.06, 5.87], [2.54, 1.81, 3.75], [1.22, 2.95, 9.88], [4.79, 8.77, 2.55], [7.74, 7.48, 7.06], [0.56, 8.27, 9.83], [3.79, 2.98, 5.89], [9.36, 2.56, 4.38], [8.91, 0.0, 3.74], [1.21, 3.44, 5.03], [0.83, 6.32, 1.64]], "Si": [[3.45, 10.06, 9.46], [8.34, 1.29, 4.55]], "Ti": [[0.36, 6.78, 8.68], [7.0, 1.09, 7.58], [6.09, 7.02, 5.91], [7.33, 4.7, 8.39], [4.73, 8.1, 0.85], [10.16, 4.05, 9.47], [10.37, 10.23, 2.78], [0.72, 2.25, 0.94], [6.48, 10.78, 10.5], [2.22, 1.84, 5.75], [2.4, 5.93, 0.67], [3.63, 7.24, 7.64], [0.22, 2.3, 3.92], [5.82, 5.54, 10.68], [2.93, 3.56, 2.91], [9.07, 6.32, 6.13], [7.11, 6.18, 2.98], [8.75, 1.8, 10.47], [2.1, 4.12, 8.65]]}}, "density": {"method": "The volume that VASP's r²SCAN+rVV10 gave after the learned potential's quench.", "known_error": "It was 4% from the measured density (root mean square) in 45 oxide glasses and dense films.", "g_per_cm3": 4.71}, "thermal_conductivity": {"method": "Calculated by the harmonic theory of Allen and Feldman, in r²SCAN+rVV10 without spin, by our plane-wave PAW DFT code. That relaxed the cell's atoms again at its volume, to 0.003 eV/Å, and found its force constants by perturbation theory, at 500 eV and Γ. They were interpolated to 4×4×4 wavevectors, with the long-ranged forces of the Born charges. A mode's diffusivity sums its couplings to the others by the heat flux, and we gave that sum's delta function a Gaussian's standard deviation of 1.2 meV, which is four spacings of the lower half of the modes. The modes have Bose–Einstein statistics, and the structure is frozen at every temperature. Anharmonicity, the long free paths of sound waves, any electrons' heat and a film's interfaces are left out.", "known_error": "It usually reads low, and it failed its check on films. For about 55 bulk oxide glasses at room temperature, it gave a median 0.8 of the measured value, and 0.65 to 1.1 for eight in ten. About a quarter of those were measured as diffusivities, which we multiplied by our own heat capacities. For 19 oxide and nitride films the median was 0.8 too, but that range was 0.5 to 1.6, and it predicted the changes between one laboratory's films no better than assuming none. In–Zn and In–Ga–Zn oxides read 0.45 to 0.75, and no oxide of Hf or Zr could be checked. Other temperatures are nearly unchecked, and the cold values can be much lower still, as Si₃N₄'s was at 100 K.", "at_300_k_w_per_m_k": 0.947, "along_x_y_and_z_at_300_k_w_per_m_k": [0.992, 0.963, 0.885], "by_temperature_w_per_m_k": {"100 K": 0.426, "150 K": 0.622, "200 K": 0.767, "250 K": 0.872, "300 K": 0.947, "400 K": 1.04, "500 K": 1.1, "600 K": 1.13}}, "dielectric_response": {"method": "Perturbation theory in r²SCAN+rVV10 by our DFT code, on a shifted 2×2×2 mesh, with the ions' part from the harmonic modes at Γ. One soft mode can dominate that part in a cell.", "known_error": "These weren't themselves checked against measurements. In 356 oxide cells both constants were a median 2% above those of a method in VASP, whose static constant erred by about 25% against measured oxides. That one was 1.6 to 1.8 times too high for five of nine films with much La or Zr, and only 0.4 to 0.6 of the four highest measured constants, those of Nb₂O₅, SrTa₂O₆, LaLuO₃ and a bismuth borate.", "electronic_dielectric_constant": 5.2, "static_dielectric_constant": 35.1, "mean_born_charges_e": {"Bi": 4.6, "Nb": 6.66, "O": -2.64, "Si": 4.48, "Ti": 5.21}}, "run_times": ["r²SCAN+rVV10 relaxation, perturbation theory with a field and Allen–Feldman sums in our DFT code (101 atoms): 624 s on 16 vCPUs (AMD EPYC)."]}